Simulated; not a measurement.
{"formula": "SrRh2(P2O7)2", "space_group": "P-1", "property": "surface energy and band edges", "of": {"face": "(0 1 0)", "termination": "half a plane of SrRh, with O at 0.75 Å beneath it as cut"}, "method": {"name": "r²SCAN on a slab, with HSE06 for the band edges that are marked so", "program": "dft", "known_error": "In our tests on ten faces, ionisation energies were on average 0.4 eV off in HSE06 and 0.8 in r²SCAN, and up to 1.1 and 1.7 too low (MgO), and seven faces' affinities 0.3 and 0.4 eV off on average, and up to 0.9 and 1.2; the surface energy is untested."}, "notes": ["The band edges are the crystal's own, and leave out the face's states in the gap.", "The cut leaves half of one plane on each side, and a face that ends in a whole plane can have very different values.", "The cut breaks 10.8 Sr–O (2.46 to 2.89 Å) and 8.1 Rh–O (2.01 to 2.06 Å) bonds per nm², for the two new faces together.", "The slab is bare and stoichiometric. A learned potential (PET-OMat) chose its cut and starting positions, from which r²SCAN relaxed it, with its middle held. A reconstruction may have been missed.", "The remaining notes are on the crystal's structure and ground state.", "In our tests on compounds of Rh, Ir, Pd, Pt or Au with oxygen or a halogen, the gap in r²SCAN was typically 30 to 50% narrower than HSE06's, which may itself be too wide."], "caution": "Some of these results are doubtful; see the notes after them.", "values": {"surface_energy_J_per_m2": 1.25, "ionisation_energy_eV": 4.49, "electron_affinity_eV": 2.66, "ionisation_energy_hse06_eV": 5.24, "electron_affinity_hse06_eV": 1.78, "gap_at_face_eV": 0.43, "empty_surface_states_below_conduction_bottom_eV": 1.4, "tensile_surface_stress_averaged_over_directions_N_per_m": -0.7, "outer_atoms_move_out_from_slab_middle_A": {"Sr": -0.29, "Rh": -0.62}}, "structure": {"cell": {"a": 4.785, "b": 7.136, "c": 7.758, "alpha": 91.18, "beta": 91.66, "gamma": 107.78}, "sites": [["Sr", "1a", 0, 0, 0], ["Rh", "1b", 0, 0, 0.5], ["Rh", "1e", 0.5, 0.5, 0], ["P", "2i", 0.0507, 0.6309, 0.7617], ["P", "2i", 0.3784, 0.7593, 0.3073], ["O", "2i", 0.0892, 0.3522, 0.0646], ["O", "2i", 0.1043, 0.8272, 0.677], ["O", "2i", 0.1759, 0.8901, 0.2968], ["O", "2i", 0.1789, 0.5404, 0.3488], ["O", "2i", 0.3377, 0.5852, 0.7839], ["O", "2i", 0.3969, 0.1974, 0.5471], ["O", "2i", 0.4986, 0.758, 0.124]], "relaxed_in": "r²SCAN", "starting_structure": "a guess, made by putting other elements into another crystal's structure, and relaxing or resizing it with learned potentials", "slab": {"atoms": 126, "thickness_A": 20.4, "surface_cell": {"a": 7.76, "b": 9.57, "gamma": 91.7}}}, "ground_state": {"method": "r²SCAN", "program": "dft", "energy_above_hull_meV_per_atom": 0, "magnetic_order": "none"}, "notes_on_the_results": {"notes": ["Relaxing moves O atoms by up to 1.3 Å, so the values are of a face that has rearranged, and may no longer end as it was cut."]}, "run_times": {"this_property": ["The learned potential PET-OMat, first guess at the structure, which DFT may not use (21 atoms): 14 s on 4 vCPUs (AMD EPYC).", "The learned potential PET-OMat, screening and relaxations of candidate slabs, 4 runs (at most 128 atoms): from 2.9 min (1 face) to 21 min (14 faces) on 16 vCPUs, summing to 32 min.", "r²SCAN relaxation in a fixed cell, 5 runs (cell with vacuum): from 57 s (84 atoms, 6 k-points, 10 steps) to 3.2 min (126 atoms, 8 k-points, 10 steps) on 16 vCPUs (AMD EPYC), summing to 9.0 min.", "r²SCAN single point, 13 runs: from 14 s (21 atoms, 144 k-points) to 2.5 min (63 atoms, 72 k-points, cell with vacuum) on 16 vCPUs (AMD EPYC), summing to 11 min.", "r²SCAN single point (21 atoms, 50 k-points): 13 s on 4 vCPUs (AMD EPYC).", "r²SCAN single point with band energies, 3 runs: from 9 s (21 atoms, 60 k-points, bands at 1 k-point) to 2.6 min (126 atoms, 12 k-points, bands at 17 k-points, cell with vacuum) on 16 vCPUs (AMD EPYC), summing to 4.9 min.", "r²SCAN single point with band energies (21 atoms, 30 k-points, bands at 1 k-point): 10 s on 4 vCPUs (AMD EPYC).", "HSE06 single point with band energies (21 atoms, 60 k-points, bands at 4 k-points): 34 s on 16 vCPUs (AMD EPYC).", "HSE06 single point, 2 runs (84 atoms, 6 k-points, cell with vacuum): 3.9 to 4.2 min each on 16 vCPUs (AMD EPYC).", "Together these used 18 vCPU-hours.", "These runs were for 4 cuts of its faces together."]}}